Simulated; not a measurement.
{"formula": "Y4IrSe2S", "space_group": "Imma", "property": "relaxed structure and formation energy", "method": {"name": "r²SCAN", "program": "dft", "known_error": "On compounds other than oxides and halides in our tests, it missed measured formation enthalpies by 0.06 eV per atom and volumes by 1.6% on average. Its competing phases and elements may have used any of our builds. Put on one zero, their energies agreed within 0.13 meV per atom in nine of ten, but about one magnetic run in fifty ended in another state."}, "notes": ["A learned potential took the relaxation's first steps, and DFT finished it. No distortion of lower symmetry was looked for, except any that an order of spins or orbitals brings, so the crystal may be unstable against one.", "The values with spin–orbit coupling rest on a further run, with no atom moved. All the others leave it out.", "The hull is built from a list of measured and predicted phases of these elements, in the same method. Most of those were relaxed by a learned potential and then loosely by DFT, which in a few left the potential's cell as it was.", "In our tests the cohesive energies of 22 transition metals missed by 0.4 eV per atom on average, and a compound carries its elements' errors in proportion.", "The states at the Fermi level are averaged over about 0.1 eV.", "A label such as Y1 counts that element's sites, in the structure's order.", "The formation energy is relative to hcp Y (ferromagnetic in r²SCAN, unlike the real metal; the moments lower that metal by about 40 meV per Y atom), fcc Ir, trigonal Se and orthorhombic S₈.", "Our list of phases has no other structure of this formula, so none was compared."], "structure": {"cell": {"a": 8.002, "b": 8.201, "c": 11.595}, "sites": [["Y", "8h", 0, 0.0239, 0.2531], ["Y", "8i", 0.2421, 0.25, 0.4908], ["Ir", "4c", 0.25, 0.25, 0.25], ["Se", "4a", 0, 0, 0], ["Se", "4d", 0.25, 0.25, 0.75], ["S", "4b", 0, 0, 0.5]], "relaxed_in": "r²SCAN", "before_relaxation": {"source": "a calculated one from the Alexandria database", "space_group": "Imma", "cell": {"a": 8.032, "b": 8.261, "c": 11.58}, "sites": [["Y", "8h", 0, 0.0205, 0.2537], ["Y", "8i", 0.2415, 0.25, 0.4908], ["Ir", "4c", 0.25, 0.25, 0.25], ["Se", "4a", 0, 0, 0], ["Se", "4d", 0.25, 0.25, 0.75], ["S", "4b", 0, 0, 0.5]]}}, "values": {"formation_energy_eV_per_atom": -1.81, "energy_above_hull_meV_per_atom": 26, "cohesive_energy_eV_per_atom": 5.76, "band_gap_eV": 0.0, "states_at_fermi_level_per_eV_per_atom": 0.62, "unenhanced_sommerfeld_coefficient_mJ_per_K2_per_mol_of_atoms": 1.45, "density_g_per_cm3": 6.44, "volume_Å3_per_atom": 23.78, "magnetic_order": "none", "formation_energy_with_spin_orbit_eV_per_atom": -1.81, "band_gap_with_spin_orbit_eV": 0.0, "states_at_fermi_level_with_spin_orbit_per_eV_per_atom": 0.53, "dimensions_of_bonding": 3, "is_polar": false, "nearest_neighbours_Å": {"Y–Ir": 2.73, "Y–S": 2.82, "Y–Se": 2.91}, "neighbours": {"Y1": "2 Ir at 2.73 Å, 1 S at 2.87 Å and 3 Se (1 at 2.94 and 2 at 3.01 Å)", "Y2": "1 Ir at 2.79 Å, 2 S at 2.82 Å and 3 Se (2 at 2.91 and 1 at 3.01 Å)", "Ir": "6 Y (4 at 2.73 and 2 at 2.79 Å) [octahedron, angles 86 to 94°]", "Se1": "6 Y (4 at 2.91 and 2 at 2.94 Å)", "Se2": "6 Y at 3.01 Å", "S": "6 Y (4 at 2.82 and 2 at 2.87 Å)"}, "shortest_distances_of_other_pairs_Å": {"Y–Y": 3.71}, "lowest_mixture_of_other_formulas": [{"formula": "Y6IrSe5", "space_group": "C2/m", "share_of_atoms": 0.6, "formation_energy_eV_per_atom": -1.891, "structure_is_from": "Alexandria"}, {"formula": "Y6IrS5", "space_group": "C2/m", "share_of_atoms": 0.3, "formation_energy_eV_per_atom": -2.048, "structure_is_from": "Alexandria"}, {"formula": "Y4Ir3", "space_group": "R-3m", "share_of_atoms": 0.07, "formation_energy_eV_per_atom": -0.859, "structure_is_from": "Alexandria"}, {"formula": "YIr2", "space_group": "Fd-3m", "share_of_atoms": 0.03, "formation_energy_eV_per_atom": -0.872, "structure_is_from": "the Materials Project"}], "energy_above_that_mixture_meV_per_atom": 26}, "notes_on_the_results": {"notes": ["Through its 3 Se and 1 S, Y1 shares edges with 5 Y, and corners with 10 Y (Y–S/Se–Y 83 to 180°). Through its 3 Se and 2 S, Y2 shares edges with 8 Y, and corners with 9 Y (Y–S/Se–Y 85 to 180°). That count leaves out Ir.", "No lower state came from starting with parallel or opposed spins. The first, coarse run had moments, which died in the relaxation."]}, "run_times": {"relaxation_and_ground_state": ["The learned potential PET-MAD, first guess at the structure, which DFT may not use (16 atoms): 10 s on 4 vCPUs (Intel Xeon).", "r²SCAN single point, 2 runs (16 atoms): 14 s (108 k-points, light settings) and 25 s (3×3×3 k-mesh, spin-polarised) on 4 vCPUs (Intel Xeon).", "r²SCAN single point, 9 runs (16 atoms): from 11 s (6×6×6 k-mesh) to 62 s (108 k-points, spin-polarised, light settings) on 16 vCPUs, summing to 3.0 min.", "r²SCAN relaxation (16 atoms, 5×5×5 k-mesh, spin-polarised, 7 steps): 38 s on 16 vCPUs (Intel Xeon).", "r²SCAN single point with band energies (16 atoms, 5×5×5 k-mesh, bands at 95 k-points): 14 s on 16 vCPUs (AMD EPYC).", "r²SCAN single point with density of states (16 atoms, 48 k-points, 384-point k-mesh for the density of states): 13 s on 16 vCPUs (AMD EPYC).", "r²SCAN+SOC single point with density of states (16 atoms, 48 k-points, 384-point k-mesh for the density of states): 31 s on 16 vCPUs (AMD EPYC).", "Together these used 76 vCPU-minutes."]}}